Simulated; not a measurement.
{"formula": "Y2Si(PO4)2(P2O7)", "space_group": "P2_12_12", "property": "relaxed structure and formation energy", "method": {"name": "r²SCAN", "program": "dft", "known_error": "On oxides and halides in our tests, it missed measured formation enthalpies by 0.07 eV per atom and volumes by 1% on average. Its competing phases and elements may have used any of our builds. Put on one zero, their energies agreed within 0.13 meV per atom in nine of ten, but about one magnetic run in fifty ended in another state."}, "notes": ["The hull is built from a list of measured and predicted phases of these elements, in the same method. Most of those were relaxed by a learned potential and then loosely by DFT, which in a few left the potential's cell as it was.", "In our tests the cohesive energies of 22 transition metals missed by 0.4 eV per atom on average, and a compound carries its elements' errors in proportion.", "A label such as P1 counts that element's sites, in the structure's order.", "Our list of phases has no other structure of this formula, so none was compared.", "The gap in r²SCAN is typically 20 to 30% too narrow, by our tests."], "structure": {"cell": {"a": 7.008, "b": 16.356, "c": 5.461}, "sites": [["Y", "4c", 0.0938, 0.2837, 0.1324], ["Si", "2a", 0, 0, 0.5374], ["P", "4c", 0.088, 0.1692, 0.686], ["P", "4c", 0.1349, 0.4273, 0.6507], ["O", "2b", 0, 0.5, 0.5707], ["O", "4c", 0.0717, 0.0726, 0.7176], ["O", "4c", 0.0773, 0.7922, 0.8308], ["O", "4c", 0.0871, 0.1856, 0.4153], ["O", "4c", 0.093, 0.3981, 0.9033], ["O", "4c", 0.1226, 0.3656, 0.4512], ["O", "4c", 0.1645, 0.97, 0.3504], ["O", "4c", 0.2354, 0.6986, 0.1749]], "relaxed_in": "r²SCAN", "before_relaxation": {"source": "a calculated one from the Materials Project", "space_group": "P2_12_12", "cell": {"a": 7.089, "b": 16.564, "c": 5.593}, "sites": [["Y", "4c", 0.094, 0.2824, 0.1352], ["Si", "2a", 0, 0, 0.5412], ["P", "4c", 0.0891, 0.1693, 0.6925], ["P", "4c", 0.1372, 0.4258, 0.6426], ["O", "2b", 0, 0.5, 0.6105], ["O", "4c", 0.0736, 0.0726, 0.7165], ["O", "4c", 0.0769, 0.7935, 0.8353], ["O", "4c", 0.0902, 0.1888, 0.4276], ["O", "4c", 0.1078, 0.3869, 0.8814], ["O", "4c", 0.1145, 0.374, 0.4251], ["O", "4c", 0.1631, 0.9688, 0.3572], ["O", "4c", 0.2354, 0.6968, 0.1659]]}}, "values": {"formation_energy_eV_per_atom": -2.929, "energy_above_hull_meV_per_atom": 11, "cohesive_energy_eV_per_atom": 6.07, "band_gap_eV": 6.42, "gap_is_direct": false, "least_direct_gap_eV": 6.58, "density_g_per_cm3": 3.02, "volume_Å3_per_atom": 14.23, "magnetic_order": "none", "dimensions_of_bonding": 3, "is_polar": false, "nearest_neighbours_Å": {"P–O": 1.49, "Si–O": 1.62, "Y–O": 2.21}, "neighbours": {"Y": "7 O at 2.21 to 2.49 Å [distorted YO₇ pentagonal bipyramid]", "Si": "4 O at 1.62 Å [SiO₄ tetrahedron, angles 102 to 113°]", "P1 and P2": "4 O at 1.49 to 1.59 Å", "O1": "2 P at 1.58 Å (148° apart)", "O2 and O7": "1 P at 1.57 to 1.59 Å and 1 Si at 1.62 Å (P–O–Si 133 to 141°)", "O3 and O8": "1 P at 1.53 to 1.54 Å and 2 Y at 2.32 to 2.49 Å", "O4, O5 and O6": "1 P at 1.49 to 1.50 Å and 1 Y at 2.21 to 2.25 Å"}, "shortest_distances_of_other_pairs_Å": {"Y–Y": 3.95}, "lowest_mixture_of_other_formulas": [{"formula": "YPO4", "space_group": "I4_1/amd", "share_of_atoms": 0.545, "formation_energy_eV_per_atom": -3.301, "structure_is_from": "the Materials Project"}, {"formula": "SiP2O7", "space_group": "P2_1/c", "share_of_atoms": 0.455, "formation_energy_eV_per_atom": -2.508, "structure_is_from": "the Materials Project"}], "energy_above_that_mixture_meV_per_atom": 11}, "notes_on_the_results": {"notes": ["DFT reaches this structure both by itself and after a learned potential has taken the relaxation's first steps. No distortion of lower symmetry was looked for, except any that an order of spins or orbitals brings, so the crystal may be unstable against one.", "Through its 7 O, Y shares edges with 2 Y and 1 P, and corners with 5 P. Through its 4 O, Si shares corners with 4 P. Through its 4 O, P1 shares an edge with 1 Y, and corners with 3 Y and 1 Si. Through its 4 O, P2 shares corners with 2 Y, 1 Si and 1 P (P–O–P 148°).", "The formation energy is relative to hcp Y (ferromagnetic in r²SCAN, unlike the real metal; the moments lower that metal by about 40 meV per Y atom), diamond Si, black P (measured enthalpies usually start from red P or else from white P, which lies higher) and O₂ molecules.", "The relaxed crystal is itself among the listed phases, one from the Materials Project, and the Materials Project or the COD lists a sample in its space group.", "No moments survive from a start with parallel spins.", "The band gap is indirect, from the zone-boundary point k = (0, 0, 0.5) to Γ. The least direct gap lies at Γ. Here k is in the reciprocal axes of the conventional cell."]}, "run_times": {"relaxation_and_ground_state": ["The learned potential PET-MAD, first guess at the structure, which DFT may not use (44 atoms): 14 s on 4 vCPUs (Intel Xeon).", "r²SCAN single point, 3 runs (44 atoms): from 21 s (18 k-points, spin-polarised) to 50 s (72 k-points) on 16 vCPUs, summing to 94 s.", "r²SCAN relaxation, 2 runs (44 atoms): 23 s (18 k-points, 6 steps) and 40 s (12 k-points, 7 steps) on 16 vCPUs.", "r²SCAN single point with band energies, 2 runs (44 atoms, 18 k-points): 24 s (bands at 15 k-points) and 42 s (bands at 48 k-points) on 16 vCPUs (AMD EPYC).", "Together these used 60 vCPU-minutes."]}}